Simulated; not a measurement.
{"formula": "SrS2", "space_group": "I4/mcm", "property": "Seebeck coefficient against doping and temperature", "of": {"carriers": "holes"}, "method": {"name": "Boltzmann equation at a constant relaxation time, on r²SCAN's bands with spin–orbit coupling", "program": "Our DFT code and BoltzTraP2 26.3.1"}, "notes": ["Each mass is that of one parabolic band with as many holes and the same conductivity or Seebeck coefficient.", "The values without an axis are for grains of all orientations side by side.", "While one sign of carrier conducts, the coefficient depends on how the relaxation time changes with energy, and not on its length. The second set of values has scattering in proportion to the density of states, which in doped crystals missed measurements by more, nearly always falling short, and sometimes had the wrong sign.", "The highest power factor is sought among the dopings of 10¹⁷ to 10²¹ per cm³ that give the coefficient the carriers' own sign, and leave the Fermi level within 0.5 eV of the gap.", "Doping only moves the Fermi level in the static crystal's bands, which is crude at 10²¹ per cm³. Phonon drag and polarons are left out, and whether the crystal can be so doped or so heated isn't calculated.", "The remaining notes are on the crystal's structure and ground state.", "The measured crystal that matches it was made under high pressure, and may be only metastable at normal pressure.", "The gap in r²SCAN is typically 20 to 30% too narrow, by our tests."], "caution": "Some of these results are doubtful; see the notes after them.", "structure": {"cell": {"a": 6.128, "c": 7.683}, "sites": [["Sr", "4a", 0, 0, 0.25], ["S", "8h", 0.1218, 0.6218, 0]], "relaxed_in": "r²SCAN", "starting_structure": "a measured one from the Crystallography Open Database"}, "values": {"net_doping_per_cm3": [1e+18, 1e+19, 1e+20, 1e+21], "seebeck_coefficient_microvolt_per_K": {"300 K": [449, 256, 96, 31], "600 K": [545, 348, 167, 60], "900 K": [606, 408, 220, 86]}, "seebeck_coefficient_with_scattering_by_density_of_states_microvolt_per_K": {"300 K": [400, 209, 60, -2], "600 K": [487, 291, 113, 12], "900 K": [539, 342, 154, 30]}, "seebeck_coefficient_by_axis_microvolt_per_K": {"a": {"300 K": [450, 256, 97, 32], "600 K": [546, 350, 169, 62], "900 K": [608, 410, 223, 89]}, "c": {"300 K": [443, 249, 87, -10], "600 K": [528, 331, 146, -9], "900 K": [572, 374, 182, 0]}}, "conductivity_over_relaxation_time_1e18_per_ohm_m_s": {"300 K": [0.05, 0.5, 4.7, 35], "600 K": [0.047, 0.47, 4.5, 34], "900 K": [0.044, 0.44, 4.2, 33]}, "conductivity_over_relaxation_time_by_axis_1e18_per_ohm_m_s": {"a": {"300 K": [0.07, 0.69, 6.6, 51], "600 K": [0.066, 0.66, 6.3, 49], "900 K": [0.062, 0.61, 5.9, 48]}, "c": {"300 K": [0.011, 0.11, 1.0, 3.7], "600 K": [0.0099, 0.098, 0.89, 3.3], "900 K": [0.0082, 0.081, 0.74, 2.9]}}, "undoped_seebeck_coefficient_microvolt_per_K": {"900 K": -21}, "undoped_seebeck_coefficient_with_scattering_by_density_of_states_microvolt_per_K": {"900 K": 721}, "undoped_seebeck_coefficient_by_axis_microvolt_per_K": {"a": {"900 K": -5}, "c": {"900 K": -219}}, "undoped_conductivity_over_relaxation_time_1e18_per_ohm_m_s": {"900 K": 0.00039}, "undoped_conductivity_over_relaxation_time_by_axis_1e18_per_ohm_m_s": {"a": {"900 K": 0.00054}, "c": {"900 K": 8.7e-05}}, "undoped_carriers_of_each_sign_per_cm3": {"900 K": 4600000000000000.0}, "fermi_level_below_the_valence_band_top_eV": {"300 K": [-0.07, 0.0, 0.1, 0.39], "600 K": [-0.2, -0.07, 0.08, 0.38], "900 K": [-0.35, -0.17, 0.03, 0.36]}, "conductivity_mass_in_electron_masses": {"300 K": [0.56, 0.56, 0.59, 0.81], "600 K": [0.6, 0.6, 0.62, 0.83], "900 K": [0.64, 0.65, 0.67, 0.85]}, "seebeck_mass_in_electron_masses": {"300 K": [0.71, 0.71, 0.74, 1.0], "600 K": [0.74, 0.75, 0.77, 1.0], "900 K": [0.8, 0.8, 0.82, 1.0]}, "highest_power_factor_over_relaxation_time_1e10_W_per_m_K2_s": {"300 K": 4.5, "600 K": 13, "900 K": 26}, "doping_at_that_power_factor_per_cm3": {"300 K": 6e+19, "600 K": 2e+20, "900 K": 5e+20}, "seebeck_coefficient_at_that_power_factor_microvolt_per_K": {"300 K": 129, "600 K": 122, "900 K": 117}, "gap_of_these_bands_eV": 1.67}, "ground_state": {"method": "r²SCAN", "program": "our DFT code", "energy_above_hull_meV_per_atom": 22, "magnetic_order": "none"}, "notes_on_the_results": {"notes": ["The bands have a gap of 1.67 eV, against a gap of 1.67 eV without spin–orbit coupling.", "Within 0.3 eV of their top, the valence bands have maxima at the zone-boundary point k = (0, 0, 1) (one valley). Here k is in the reciprocal axes of the conventional cell. Valleys with a barrier of under 15 meV between them count as one. Where two bands cross, the interpolation can make the crossing look like a valley.", "The sums count the calculated bands' states within 1.2 eV of the band edges, with BoltzTraP2's limit on the Fermi function's argument (fd._FD_XMAX) set to 60. For the second set, our script finds the mean squared velocity at each energy in bins of 0.005 meV, on up to eight randomly shifted k-meshes.", "BoltzTraP2 interpolated the bands from 444 k-points that symmetry leaves distinct, and misses further points near the edges by about 1 meV. As a check, the sums were repeated with those further points in the interpolation, with other random shifts. That changes the given tables of Seebeck coefficients and conductivities by 1% or less, with a coefficient's size taken as at least 86 μV/K and at most 500.", "The undoped values hang on the gap, and the coefficient above all on the assumption that electrons and holes have the same relaxation time. At 900 K the two sets disagree even in its sign, so the bands alone don't settle it. At 900 K they hold only for a perfect crystal, since a real one's defects can outnumber so few carriers. At 300 and 600 K so few carriers cross the gap that they aren't given.", "The remaining notes are on the crystal's structure and ground state.", "Only estimates put some other structures of this formula higher, so one may still be lower. They rest partly on a stored DFT result in ABINIT's r²SCAN, shifted by a fit to the scale of our DFT code's r²SCAN, and partly on a structure that a learned potential relaxed, and DFT didn't."], "on_the_method": {"known_error": "In our only tests with gaps over 1 eV in r²SCAN, on three oxides and TiCoSb, whose gaps reach 2.2 eV, it fell short of all 14 measured coefficients, typically by a third."}}, "run_times": {"this_property": ["Our DFT code, r²SCAN+SOC single point with band energies, 3 runs (6 atoms, 75 k-points): from 6 s (bands at 40 k-points) to 21 s (bands at 256 k-points) on 16 vCPUs (AMD EPYC), summing to 45 s.", "BoltzTraP2, band interpolation and Boltzmann transport, 2 runs (6 atoms, 5 bands): 10 s (484 irreducible k-points) and 11 s (444 irreducible k-points) on 4 vCPUs (AMD EPYC).", "BoltzTraP2, band interpolation and search for valleys (6 atoms, 5 bands, 444 irreducible k-points): 4 s on 4 vCPUs (Intel Xeon).", "Together these used 14 vCPU-minutes."]}}